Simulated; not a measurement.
{"formula": "NbFe", "space_group": "Pm-3m", "property": "magnetic ground state among collinear orders", "method": {"name": "r²SCAN", "program": "dft", "known_error": "On metals of V to Ni other than oxides and halides in our tests, it told rightly whether a magnet has a net moment or is an antiferromagnet in 82 of 96, made strong magnets' net moments 14% too large on average, and gave moments to 13 of 22 that have no magnetic order. Its competing phases and elements may have used any of our builds. Put on one zero, their energies agreed within 0.13 meV per atom in nine of ten, but about one magnetic run in fifty ended in another state."}, "notes": ["The moments are spins alone, and a site's is that within a sphere whose radius is about 0.4 of its atom's shortest bond.", "The polarisation is averaged over about 0.1 eV.", "Moments that are too large can reverse the polarisation's sign, as they do in iron.", "r²SCAN puts the magnetic metals Cr, Fe and Co too low in energy beside many of their compounds, so one that has been made can seem unstable, most of all where that element is among its competing phases.", "In our tests r²SCAN made most magnetic metals' net moments too large, a few by over half. A weak moment can be several times too large, and even a large one may not be real."], "caution": "Some of these results are doubtful; see the notes after them.", "structure": {"cell": {"a": 3.08}, "sites": [["Nb", "1a", 0, 0, 0], ["Fe", "1b", 0.5, 0.5, 0.5]], "relaxed_in": "r²SCAN", "starting_structure": "a guess, made by putting other elements into a known structure and scaling its cell"}, "values": {"magnetic_order": "ferromagnetic", "kind_of_order_is_decided_in_this_method": false, "net_moment_μB_per_formula_unit": 1.1, "magnetisation_T": 0.44, "site_moments_μB": {"Nb": -0.43, "Fe": 1.85}, "spin_polarisation_at_fermi_level_percent": 49, "list_of_orders": [{"order": "parallel spins", "energy_meV_per_magnetic_atom": 0}, {"order": "spins opposed in 1/3 of the Fe–Fe pairs at 3.08 Å", "energy_meV_per_magnetic_atom": 8.4}, {"order": "spins opposed in 1/6 of the Fe–Fe pairs at 3.08 Å", "energy_meV_per_magnetic_atom": 10.9}, {"order": "spins opposed in 2/3 of the Fe–Fe pairs at 3.08 Å", "energy_meV_per_magnetic_atom": 56}, {"order": "spins opposed in all of the Fe–Fe pairs at 3.08 Å", "energy_meV_per_magnetic_atom": 116}]}, "ground_state": {"method": "r²SCAN", "program": "dft", "energy_above_hull_meV_per_atom": 91}, "notes_on_the_results": {"notes": ["By their coarse meshes of k-points, the list's energies can be several meV off.", "The crystal's relaxation began in space group P4/mmm with 2 atoms in the primitive cell, and ended within 0.03 Å of the higher symmetry of space group Pm-3m.", "Another structure of this formula, one from the Materials Project in space group R-3m, lies 86 meV per atom below the crystal.", "The magnetic order is undecided, since the lowest states are too close to rank with confidence. One of them has opposed spins and no net moment, and the values are for another. The opposed moments on Nb are too small to count in the order's name, and over 0.5 μB they would make it ferrimagnetic.", "This is the lowest state found from 12 collinear starts. The list's distances and energies, per Fe, are from rougher runs with fewer k-points, on the structure relaxed from parallel spins. With the two compared states relaxed and with the full k-points, the best other state of short period lies 3.6 meV per Fe higher. An order that turns over less often, as with two layers up and two down, or unevenly, as with one spin in four, lies closer to parallel spins, at +2.2 meV per Fe with the full k-points, but isn't counted as the best other state. The list leaves out further states, from +82 up."]}}